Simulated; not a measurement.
{"formula": "Ta4MoCr", "space_group": "P4/mmm", "property": "relaxed structure and formation energy", "method": {"name": "r²SCAN", "program": "dft", "known_error": "On magnetic metals in our tests, it missed measured formation enthalpies by 0.08 eV per atom and volumes by 2% on average. Its competing phases and elements may have used any of our builds. Put on one zero, their energies agreed within 0.13 meV per atom in nine of ten, but about one magnetic run in fifty ended in another state."}, "notes": ["A learned potential took the relaxation's first steps, and DFT finished it. No distortion of lower symmetry was looked for, except any that an order of spins or orbitals brings, so the crystal may be unstable against one.", "The values with spin–orbit coupling rest on a further run, with no atom moved and the spins started along c. All the others leave it out.", "The hull is built from a list of measured and predicted phases of these elements, in the same method. Most of those were relaxed by a learned potential and then loosely by DFT, which in a few left the potential's cell as it was.", "In our tests the cohesive energies of 22 transition metals missed by 0.4 eV per atom on average, and a compound carries its elements' errors in proportion.", "The states at the Fermi level are averaged over about 0.1 eV.", "A label such as Ta1 counts that element's sites, in the structure's order.", "The formation energy is relative to bcc Ta, bcc Mo and antiferromagnetic bcc Cr.", "Our list of phases has no other structure of this formula, so none was compared.", "r²SCAN puts the magnetic metals Cr, Fe and Co too low in energy beside many of their compounds, so one that has been made can seem unstable, most of all where that element is among its competing phases. In our tests, the formation energies of CoSb, Co₂P, Zr₂Co, HfCo₂, FeGe, FeSi and Cr₃Si lay about 0.1 to 0.2 eV per atom above measured ones, but those of Pt's alloys with Cr or Fe (CrPt₃, FePt, FePt₃ and Fe₃Pt) lay about as far below.", "r²SCAN can give a metal moments that are too large, or that the real one lacks, and can choose the wrong order."], "caution": "Some of these results are doubtful; see the notes after them.", "structure": {"cell": {"a": 3.186, "c": 9.766}, "sites": [["Ta", "2g", 0, 0, 0.3472], ["Ta", "2h", 0.5, 0.5, 0.1624], ["Mo", "1a", 0, 0, 0], ["Cr", "1d", 0.5, 0.5, 0.5]], "relaxed_in": "r²SCAN", "before_relaxation": {"source": "a calculated one from the Alexandria database", "space_group": "P4/mmm", "cell": {"a": 3.2, "c": 9.792}, "sites": [["Ta", "2g", 0, 0, 0.3469], ["Ta", "2h", 0.5, 0.5, 0.1631], ["Mo", "1a", 0, 0, 0], ["Cr", "1d", 0.5, 0.5, 0.5]]}}, "values": {"formation_energy_eV_per_atom": -0.041, "energy_above_hull_meV_per_atom": 44, "cohesive_energy_eV_per_atom": 6.86, "band_gap_eV": 0.0, "states_at_fermi_level_per_eV_per_atom": 0.82, "unenhanced_sommerfeld_coefficient_mJ_per_K2_per_mol_of_atoms": 1.94, "density_g_per_cm3": 14.61, "volume_Å3_per_atom": 16.52, "magnetic_order": "antiferromagnetic", "kind_of_order_is_decided_in_this_method": false, "net_moment_μB_per_formula_unit": 0.0, "formation_energy_with_spin_orbit_eV_per_atom": -0.049, "band_gap_with_spin_orbit_eV": 0.0, "states_at_fermi_level_with_spin_orbit_per_eV_per_atom": 0.84, "dimensions_of_bonding": 3, "is_polar": false, "nearest_neighbours_Å": {"Ta–Cr": 2.7, "Ta–Mo": 2.75}, "neighbours": {"Ta1": "4 Cr at 2.70 Å, 9 Ta (4 at 2.89, 1 at 2.98 and 4 at 3.19 Å) and 1 Mo at 3.39 Å", "Ta2": "4 Mo at 2.75 Å, 9 Ta (4 at 2.89, 1 at 3.17 and 4 at 3.19 Å) and 1 Cr at 3.30 Å", "Mo": "10 Ta (8 at 2.75 and 2 at 3.39 Å) and 4 Mo at 3.19 Å", "Cr": "10 Ta (8 at 2.70 and 2 at 3.30 Å) and 4 Cr at 3.19 Å"}, "lowest_mixture_of_other_formulas": [{"formula": "Ta5Mo2", "space_group": "C2/m", "share_of_atoms": 0.583, "formation_energy_eV_per_atom": -0.141, "structure_is_from": "Alexandria"}, {"formula": "Ta", "space_group": "P-42_1m", "share_of_atoms": 0.25, "formation_energy_eV_per_atom": -0.01, "lies_below_the_elements_reference": true, "structure_is_from": "the Materials Project"}, {"formula": "Cr", "share_of_atoms": 0.167}], "energy_above_that_mixture_meV_per_atom": 44}, "notes_on_the_results": {"notes": ["The magnetic order is undecided, since the lowest states are too close to rank with confidence."]}, "run_times": {"relaxation_and_ground_state": ["The learned potential PET-OMat, first guess at the structure, which DFT may not use (6 atoms): 10 s on 4 vCPUs (AMD EPYC).", "r²SCAN single point, 15 runs: from 7 s (6 atoms, 100 k-points, spin-polarised) to 58 s (12 atoms, 192 k-points, spin-polarised, light settings) on 4 vCPUs (AMD EPYC), summing to 5.6 min.", "r²SCAN single point, 3 runs (spin-polarised): from 16 s to 22 s (both of those: 12 atoms, 484 k-points) on 16 vCPUs (AMD EPYC), summing to 59 s.", "r²SCAN relaxation, 7 runs (spin-polarised): from 8 s (6 atoms, 392 k-points, 5 steps) to 24 s (12 atoms, 162 k-points, 7 steps) on 16 vCPUs (AMD EPYC), summing to 2.0 min.", "r²SCAN single point, 3 runs (12 atoms, spin-polarised, light settings): from 31 s to 4.2 min (both of those: 200 k-points) on 4 vCPUs (AMD EPYC), summing to 5.4 min.", "r²SCAN single point (24 atoms, 96 k-points, spin-polarised, light settings): 55 s on 16 vCPUs (AMD EPYC).", "r²SCAN single point with band energies (12 atoms, 484 k-points, bands at 126 k-points, spin-polarised): 22 s on 16 vCPUs (AMD EPYC).", "r²SCAN single point with density of states (12 atoms, 98 k-points, 784-point k-mesh for the density of states, spin-polarised): 19 s on 16 vCPUs (AMD EPYC).", "r²SCAN+SOC single point with density of states (12 atoms, 98 k-points, 784-point k-mesh for the density of states): 42 s on 16 vCPUs (AMD EPYC).", "Together these used 2.2 vCPU-hours."]}}